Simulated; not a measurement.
{"formula": "Li2MoO3(TeO3)", "space_group": "P2_1/c", "property": "relaxed structure and ground state", "method": {"name": "r²SCAN+D3", "program": "dft", "in_general": "The crystal is relaxed with density functional theory in a plane-wave PAW code, using r²SCAN+D3, with spin. That is r²SCAN, a meta-GGA functional, with the D3(BJ) correction for dispersion forces. DFT starts from a learned potential's guess (PET-MAD or PET-OMat) where that lies near the starting structure, and from the starting structure too where the guess goes far. A few collinear magnetic orders are tried wherever a moment survives, and the relaxation keeps the starting symmetry unless such an order lowers it. All this is at 0 K, for perfectly ordered crystals, without zero-point energy, spin–orbit coupling or a Hubbard U. D3 adds an attraction between pairs of atoms, whose strength goes by their elements and their numbers of neighbours. It is used with Becke–Johnson damping and without its three-body term. D4 has one, but its pair terms differ too, since they depend on charges and have other fitted numbers. In the binding between layers, chains or molecules, that difference outweighed the triples in about half of 38 crystals that we compared. For some elements the pairs' strength can change abruptly with the number of neighbours, which put steps of up to 75 meV per atom in the energies of their measured crystals as we scaled the cells. Such steps turned up with Cr, Mn, Fe, Co, Ni, Ge, Mo, Tc, Ru, Pd, In, Sn, W, Re, Tl and Pb, though seldom with some of them."}, "notes": ["The dispersion term of r²SCAN+D3 can change abruptly with an atom's number of neighbours. As we scaled measured crystals' cells, this put steps of up to 13 meV per atom in the energies of some with Mo. We didn't check this crystal or its elements' references for such a step. One could make its cell and energy wrong."], "structure": {"cell": {"a": 5.353, "b": 12.924, "c": 8.387, "beta": 124.58}, "sites": [["Li", "4e", 0.0345, 0.0708, 0.2333], ["Li", "4e", 0.2589, 0.1479, 0.0157], ["Mo", "4e", 0.4724, 0.0886, 0.7545], ["Te", "4e", 0.187, 0.7062, 0.9371], ["O", "4e", 0.1592, 0.0539, 0.7632], ["O", "4e", 0.1934, 0.6911, 0.7092], ["O", "4e", 0.2168, 0.2497, 0.6903], ["O", "4e", 0.303, 0.0227, 0.1612], ["O", "4e", 0.3133, 0.0914, 0.5067], ["O", "4e", 0.3365, 0.6555, 0.4662]], "relaxed_in": "r²SCAN+D3", "starting_structure": "a measured one from the Crystallography Open Database", "before_relaxation": {"space_group": "P2_1/c", "cell": {"a": 5.383, "b": 13.003, "c": 8.454, "beta": 124.62}, "sites": [["Li", "4e", 0.0323, 0.07, 0.2329], ["Li", "4e", 0.2581, 0.1476, 0.0164], ["Mo", "4e", 0.4702, 0.0897, 0.7528], ["Te", "4e", 0.1861, 0.7078, 0.9346], ["O", "4e", 0.1642, 0.0534, 0.7641], ["O", "4e", 0.1935, 0.6919, 0.7115], ["O", "4e", 0.2164, 0.2489, 0.6916], ["O", "4e", 0.3038, 0.0197, 0.1633], ["O", "4e", 0.3102, 0.0909, 0.5079], ["O", "4e", 0.3346, 0.6559, 0.4671]]}}, "values": {"volume_Å3_per_atom": 11.94, "density_g_per_cm3": 4.64, "formation_energy_eV_per_atom": -1.956, "band_gap_eV": 3.33, "least_direct_gap_eV": 3.44, "magnetic_order": "none"}, "measured": ["Measured at 293 K: a = 5.383 Å, b = 13.003 Å, c = 8.454 Å and β = 124.62° (Nguyen and Halasyamani, Inorganic Chemistry, 2012; COD 4330275). The relaxed volume is 1.9% smaller. In the measured cell, the relaxed fractional coordinates put every atom within 0.05 Å of its measured place."], "notes_on_the_results": {"notes": ["Relaxed Li₂MoO₃(TeO₃): space group P2_1/c, 40 atoms in the primitive cell, 11.94 Å³ per atom, 4.64 g/cm³", "Neighbours: Li1 has 5 O (4 at 1.92 to 2.04 and 1 at 2.62 Å) [1 more O at 2.98 Å]. Li2 has 5 O at 1.96 to 2.23 Å. Mo has 6 O (3 at 1.74 to 1.78 and 3 at 2.10 to 2.38 Å) [MoO₆ octahedron, uneven bonds, angles 75 to 105°]. Te has 3 O (1 at 1.87, 1 at 1.92 and 1 at 1.94 Å) [TeO₃ trigonal pyramid]. O1 has 1 Mo at 1.78 Å and 2 Li at 1.93 and 2.23 Å. O2 has 1 Te at 1.94 Å, 1 Mo at 2.10 Å and 1 Li at 2.13 Å. O3 has 1 Te at 1.87 Å, 2 Li at 2.08 and 2.62 Å and 1 Mo at 2.38 Å. O4 has 1 Mo at 1.75 Å and 2 Li at 1.95 and 1.96 Å. O5 has 1 Mo at 1.74 Å and 1 Li at 1.92 Å. O6 has 1 Te at 1.92 Å, 2 Li at 2.04 and 2.09 Å and 1 Mo at 2.14 Å. The shortest Li–Li distance is 2.87 Å and Li–Mo 3.09 Å.", "Formation energy: −1.956 eV per atom, from bcc Li (space group Im-3m), bcc Mo (space group Im-3m), trigonal Te (space group P3_121) and O₂ molecules.", "Magnetism: no moments survive from a start with parallel spins.", "Band gap (r²SCAN+D3): 3.33 eV, indirect, from Γ to the zone-boundary point k = (0, 0.5, 0.5). The least direct gap is 3.44 eV, at Γ. Here k is in the reciprocal axes of the conventional cell."]}, "run_times": {"this_calculation": ["The learned potential PET-MAD, first guess at the structure, which DFT may not use (40 atoms): 56 s on 4 vCPUs (AMD EPYC).", "r²SCAN+D3 single point, 2 runs (40 atoms): 10 s (20 k-points, spin-polarised) and 59 s (80 k-points) on 16 vCPUs.", "r²SCAN+D3 relaxation (40 atoms, 20 k-points, 10 steps): 14 s on 16 vCPUs (AMD EPYC).", "r²SCAN+D3 single point with band energies, 2 runs (40 atoms, 20 k-points): 16 s (bands at 28 k-points) and 68 s (bands at 80 k-points) on 16 vCPUs (Intel Xeon).", "s-dftd3, D3 dispersion energies at several volumes (40 atoms): 1 s on 4 vCPUs (Intel Xeon).", "Together these used 48 vCPU-minutes."]}}